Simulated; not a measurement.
{"formula": "LiNO3", "space_group": "R-3c", "property": "elastic stiffness", "method": {"name": "r²SCAN, from the stresses under strains of about 1% with the atoms relaxed, at 0 K", "program": "dft", "known_error": "In our tests of r²SCAN on semiconductors and insulators without moments, the bulk modulus was typically 6% from the measured one (167 crystals), and the shear modulus 4%, mostly too high (57)."}, "notes": ["The constants are the independent ones, in Voigt's notation, with x along a and y in the plane of a and b.", "The first three moduli are a polycrystal's, as Hill's means of Reuss's and Voigt's bounds, and they give the sound speeds and the Debye temperature. The hydrostatic bulk modulus is a single crystal's, in the limit of zero pressure. The minimum conductivity is Cahill's estimate of what vibrations alone would carry in the same solid fully disordered, at high temperature, and isn't the crystal's.", "An elastically stable crystal can still have unstable vibrations.", "The remaining notes are on the crystal's structure and ground state.", "The gap in r²SCAN is typically 20 to 30% too narrow, by our tests."], "values": {"bulk_modulus_GPa": 46.5, "shear_modulus_GPa": 31.2, "young_modulus_GPa": 76.4, "poisson_ratio": 0.23, "elastically_stable": true, "elastic_constants_GPa": {"C11": 111, "C12": 30.5, "C13": 17.2, "C33": 76.2, "C44": 22.6, "C14": 4.5}, "density_g_per_cm3": 2.42, "hydrostatic_bulk_modulus_GPa": 45.3, "bulk_modulus_bounds_GPa": [45.3, 47.6], "shear_modulus_bounds_GPa": [29.6, 32.7], "universal_anisotropy_index": 0.57, "bulk_over_shear_modulus": 1.49, "young_moduli_along_x_y_z_GPa": [99.3, 99.3, 72.0], "linear_compressibilities_along_x_y_z_per_TPa": [5.78, 5.78, 10.5], "longitudinal_sound_speed_km_per_s": 6.02, "transverse_sound_speed_km_per_s": 3.58, "mean_sound_speed_km_per_s": 3.97, "debye_temperature_K": 559, "minimum_lattice_thermal_conductivity_W_per_m_K": 1.6}, "measured": ["Measured: bulk modulus 40 GPa.", "Measured: density 2310 kg/m³.", "Measured: density 2.4 g/cm³ (298 K).", "Measured: density 2.38 g/cm³ (given as specific gravity)."], "structure": {"cell": {"a": 4.676, "c": 14.959}, "sites": [["Li", "6b", 0, 0, 0], ["N", "6a", 0, 0, 0.25], ["O", "18e", 0.2675, 0, 0.25]], "relaxed_in": "r²SCAN", "starting_structure": "a calculated one from the Materials Project"}, "ground_state": {"method": "r²SCAN", "program": "dft", "energy_above_hull_meV_per_atom": 0, "magnetic_order": "none"}, "run_times": {"this_property": ["r²SCAN relaxation in a fixed cell for the elastic constants, 4 runs (10 atoms, 200 k-points): from 5 s to 8 s (both of those: 4 steps) on 16 vCPUs (AMD EPYC), summing to 26 s."]}}